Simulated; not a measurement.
{"formula": "Sr3Zr2O7", "space_group": "I4/mmm", "property": "Bader charges", "method": {"name": "r²SCAN, with Bader's analysis of the density", "program": "our DFT code", "known_error": "In our tests on over 100 crystals, our DFT code's and VASP's mean charges of an element differed by 0.01 e in the median, and by about 0.3 e at most, in perchlorates, where our DFT code's match a calculation with all the electrons."}, "notes": ["A Bader charge is not an oxidation state: in a salt it's usually smaller, and in an alloy it also counts how the atoms share the space.", "Our own script averages the atoms' charges, and gives any maximum of the density on a bond between two like atoms of a non-metal or metalloid to those atoms.", "The remaining notes are on the crystal's structure and ground state.", "The gap in r²SCAN is typically 20 to 30% too narrow, by our tests."], "values": {"mean_charges_e": {"Sr": 1.62, "Zr": 2.63, "O": -1.45}, "mean_basin_volumes_Å3": {"Sr": 17.6, "Zr": 9.6, "O": 15.4}}, "structure": {"cell": {"a": 4.138, "c": 20.958}, "sites": [["Sr", "2a", 0, 0, 0], ["Sr", "4e", 0, 0, 0.1863], ["Zr", "4e", 0, 0, 0.3999], ["O", "2b", 0, 0, 0.5], ["O", "4e", 0, 0, 0.3007], ["O", "8g", 0, 0.5, 0.0982]], "relaxed_in": "r²SCAN", "starting_structure": "a calculated one from the Materials Project"}, "ground_state": {"method": "r²SCAN", "program": "our DFT code", "energy_above_hull_meV_per_atom": 37, "magnetic_order": "none"}, "notes_on_the_results": {"notes": ["The remaining notes are on the crystal's structure and ground state.", "Another structure of this formula, one built by analogy in space group Ccce, lies 21 meV per atom below the crystal."]}, "run_times": {"this_property": ["Our DFT code, r²SCAN single point with Bader charges (12 atoms, 243 k-points): 16 s on 4 vCPUs (Intel Xeon)."]}}